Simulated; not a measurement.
{"material": "amorphous BGaO₃ on GaN", "family": "amorphous insulators on GaN and silicon carbide", "design": {"channel": "GaN", "host": "B", "guest": "Ga", "share": 0.5, "nitrogen": 0}, "what": "one periodic stack of amorphous BGaO₃ and GaN(0001), with two interfaces", "formula": "Ga147B27H18N120O90", "method": "Quenched from the melt with the learned potential PET-MAD, and partly relaxed in r²SCAN with the channel's inner planes held. The barriers use this stack's line-up, HSE06 edges for the channel, and dielectric-dependent PBE0 edges for the vibrating glass. The channel is two mirrored halves, whose backs are capped with hydrogen and face each other across a gap.", "check_against_measurements": {"summary": "Barriers for holes were compared with 18 photoemission values from three groups, mostly of simple oxides on GaN. A change of insulator within one group's values was 0.63 eV off, against 1.03 eV for predicting no change, but among the metal oxides alone it was hardly better than predicting no change. Barriers for electrons failed the same check (1.6 eV off, no better than no change), and oxynitrides, the interface's own dipole and the other properties are unchecked.", "properties": {"barrier for holes": {"bar": "missed, with an error in a change of 0.63 eV, where 0.5 was allowed and predicting no change gives 1.03", "least_change_taken_as_resolved": "0.65 eV"}}, "failed": {"barrier for electrons": "an error in a change of 1.63 eV, against a bar of 0.50 and 1.60 for predicting no change"}}, "known_limit": "Against 12 measured cases on GaN and SiC, ten of this method's conduction edges were within about 0.8 eV, as often high as low. MgO's was about 3 eV too low, and that of an oxide of Al and Ti 1.5 eV too high. So a change in the barrier for electrons between insulators was no better than predicting none.", "caveats": ["By our own rule, a cell is partly crystallised if its cations' strongest Bragg peak is over half a perfect crystal's. Glassy ones have 0.15 to 0.4 of it, and some lie between.", "The hybrid's gaps of these glasses can miss those of real films by about 2 eV either way. Silica's is 9.9 eV against a measured 8.9 (Afanas'ev and Stesmans, 2000), and MgO's barriers on GaN are 2.3 eV for holes and 0.1 for electrons, against a measured 1.2 and 2.8 (Supardan and colleagues, 2019)."], "against_photoemission": "This very pair wasn't compared. In the check's Ga₂O₃ on GaN, the insulator's conduction edge over the channel's valence edge is 0.38 eV below one group's measured value, and the barrier for holes is within 0.1 eV of one group's measured value. This design may miss by another amount.", "quench_ps": 13.8, "partly_crystallised": false, "strongest_bragg_peak_of_the_cations": 0.159, "barriers_ev": {"electrons": 2.386, "holes": 1.4}, "r2scan_gap_at_one_k_point_ev": 2.152, "largest_force_left_ev_angstrom": 0.856, "structure_from_learned_potential": {"lattice_angstrom": [[9.567, 5.524, 0.0], [-9.567, 5.524, 0.0], [0.0, 0.0, 47.211]], "sites_fractional": [["Ga", 0.0001, 0.5009, 0.5918], ["Ga", 0.171, 0.837, 0.5931], ["Ga", 0.9947, 0.9953, 0.5925], ["Ga", 0.1634, 0.3273, 0.5937], ["Ga", 0.3268, 0.6616, 0.5928], ["Ga", 0.3299, 0.1692, 0.5933], ["Ga", 0.5029, 0.5032, 0.5946], ["Ga", 0.6628, 0.8293, 0.5949], ["Ga", 0.4936, 0.9977, 0.5953], ["Ga", 0.6671, 0.3325, 0.5944], ["Ga", 0.8366, 0.6704, 0.5941], ["Ga", 0.8291, 0.1654, 0.5945], ["N", 0.1643, 0.667, 0.5793], ["N", 0.3351, 0.0069, 0.5798], ["N", 0.1614, 0.1609, 0.5797], ["N", 0.3324, 0.4953, 0.5809], ["N", 0.4966, 0.8305, 0.5815], ["N", 0.5012, 0.3352, 0.5814], ["N", 0.6678, 0.6677, 0.5806], ["N", 0.8281, 0.9985, 0.581], ["N", 0.6631, 0.1645, 0.5814], ["N", 0.8299, 0.5001, 0.5806], ["N", 0.0033, 0.8344, 0.5796], ["N", 0.9978, 0.3295, 0.5806], ["Ga", 0.1664, 0.6671, 0.5385], ["Ga", 0.3339, 0.0012, 0.539], ["Ga", 0.1661, 0.1656, 0.5388], ["Ga", 0.3335, 0.4991, 0.5394], ["Ga", 0.4999, 0.8334, 0.5397], ["Ga", 0.5004, 0.3338, 0.5396], ["Ga", 0.667, 0.6669, 0.5394], ["Ga", 0.8324, 0.9998, 0.5394], ["Ga", 0.6659, 0.1662, 0.5397], ["Ga", 0.8322, 0.5002, 0.5393], ["Ga", 0.0008, 0.8334, 0.5389], ["Ga", 0.9997, 0.3322, 0.5392], ["N", 0.0, 0.5, 0.5257], ["N", 0.1667, 0.8333, 0.5257], ["N", 0.0, 0.0, 0.5257], ["N", 0.1667, 0.3333, 0.5257], ["N", 0.3333, 0.6667, 0.5257], ["N", 0.3333, 0.1667, 0.5257], ["N", 0.5, 0.5, 0.5257], ["N", 0.6667, 0.8333, 0.5257], ["N", 0.5, 0.0, 0.5257], ["N", 0.6667, 0.3333, 0.5257], ["N", 0.8333, 0.6667, 0.5257], ["N", 0.8333, 0.1667, 0.5257], ["Ga", 0.0, 0.5, 0.4843], ["Ga", 0.1667, 0.8333, 0.4843], ["Ga", 0.0, 0.0, 0.4843], ["Ga", 0.1667, 0.3333, 0.4843], ["Ga", 0.3333, 0.6667, 0.4843], ["Ga", 0.3333, 0.1667, 0.4843], ["Ga", 0.5, 0.5, 0.4843], ["Ga", 0.6667, 0.8333, 0.4843], ["Ga", 0.5, 0.0, 0.4843], ["Ga", 0.6667, 0.3333, 0.4843], ["Ga", 0.8333, 0.6667, 0.4843], ["Ga", 0.8333, 0.1667, 0.4843], ["N", 0.1667, 0.6667, 0.4707], ["N", 0.3333, 1.0, 0.4707], ["N", 0.1667, 0.1667, 0.4707], ["N", 0.3333, 0.5, 0.4707], ["N", 0.5, 0.8333, 0.4707], ["N", 0.5, 0.3333, 0.4707], ["N", 0.6667, 0.6667, 0.4707], ["N", 0.8333, 1.0, 0.4707], ["N", 0.6667, 0.1667, 0.4707], ["N", 0.8333, 0.5, 0.4707], ["N", 0.0, 0.8333, 0.4707], ["N", 1.0, 0.3333, 0.4707], ["Ga", 0.1667, 0.6667, 0.4293], ["Ga", 0.3333, 1.0, 0.4293], ["Ga", 0.1667, 0.1667, 0.4293], ["Ga", 0.3333, 0.5, 0.4293], ["Ga", 0.5, 0.8333, 0.4293], ["Ga", 0.5, 0.3333, 0.4293], ["Ga", 0.6667, 0.6667, 0.4293], ["Ga", 0.8333, 1.0, 0.4293], ["Ga", 0.6667, 0.1667, 0.4293], ["Ga", 0.8333, 0.5, 0.4293], ["Ga", 0.0, 0.8333, 0.4293], ["Ga", 1.0, 0.3333, 0.4293], ["N", 0.0, 0.5, 0.4157], ["N", 0.1667, 0.8333, 0.4157], ["N", 0.0, 0.0, 0.4157], ["N", 0.1667, 0.3333, 0.4157], ["N", 0.3333, 0.6667, 0.4157], ["N", 0.3333, 0.1667, 0.4157], ["N", 0.5, 0.5, 0.4157], ["N", 0.6667, 0.8333, 0.4157], ["N", 0.5, 0.0, 0.4157], ["N", 0.6667, 0.3333, 0.4157], ["N", 0.8333, 0.6667, 0.4157], ["N", 0.8333, 0.1667, 0.4157], ["Ga", 0.0, 0.5, 0.3743], ["Ga", 0.1667, 0.8333, 0.3743], ["Ga", 0.0, 0.0, 0.3743], ["Ga", 0.1667, 0.3333, 0.3743], ["Ga", 0.3333, 0.6667, 0.3743], ["Ga", 0.3333, 0.1667, 0.3743], ["Ga", 0.5, 0.5, 0.3743], ["Ga", 0.6667, 0.8333, 0.3743], ["Ga", 0.5, 0.0, 0.3743], ["Ga", 0.6667, 0.3333, 0.3743], ["Ga", 0.8333, 0.6667, 0.3743], ["Ga", 0.8333, 0.1667, 0.3743], ["N", 0.1667, 0.6667, 0.3607], ["N", 0.3333, 1.0, 0.3607], ["N", 0.1667, 0.1667, 0.3607], ["N", 0.3333, 0.5, 0.3607], ["N", 0.5, 0.8333, 0.3607], ["N", 0.5, 0.3333, 0.3607], ["N", 0.6667, 0.6667, 0.3607], ["N", 0.8333, 1.0, 0.3607], ["N", 0.6667, 0.1667, 0.3607], ["N", 0.8333, 0.5, 0.3607], ["N", 0.0, 0.8333, 0.3607], ["N", 1.0, 0.3333, 0.3607], ["H", 0.3333, 1.0, 0.3391], ["H", 0.1667, 0.1667, 0.3391], ["H", 0.3333, 0.5, 0.3391], ["H", 0.5, 0.8333, 0.3391], ["H", 0.6667, 0.6667, 0.3391], ["H", 0.6667, 0.1667, 0.3391], ["H", 0.8333, 0.5, 0.3391], ["H", 0.0, 0.8333, 0.3391], ["H", 1.0, 0.3333, 0.3391], ["Ga", 0.9995, 0.4989, 0.9999], ["Ga", 0.1691, 0.8314, 0.0012], ["Ga", 0.0026, 0.9981, 0.0027], ["Ga", 0.1591, 0.3262, 0.0021], ["Ga", 0.3332, 0.669, 0.9977], ["Ga", 0.3346, 0.165, 0.0017], ["Ga", 0.5065, 0.4998, 0.9997], ["Ga", 0.6598, 0.8177, 0.9972], ["Ga", 0.5051, 0.001, 0.0004], ["Ga", 0.6686, 0.3275, 0.0004], ["Ga", 0.8361, 0.6661, 0.0021], ["Ga", 0.8298, 0.1647, 0.0005], ["N", 0.1677, 0.6646, 0.0136], ["N", 0.3377, 1.0, 0.0142], ["N", 0.1688, 0.1664, 0.0152], ["N", 0.333, 0.4982, 0.0103], ["N", 0.5012, 0.831, 0.0126], ["N", 0.5024, 0.3318, 0.0135], ["N", 0.6685, 0.6629, 0.0148], ["N", 0.829, 0.9929, 0.011], ["N", 0.6661, 0.1638, 0.0153], ["N", 0.8317, 0.4961, 0.0135], ["N", 0.0051, 0.8345, 0.0152], ["N", 0.9963, 0.3304, 0.0147], ["Ga", 0.1671, 0.6663, 0.0548], ["Ga", 0.3344, 0.0, 0.0552], ["Ga", 0.1674, 0.1669, 0.056], ["Ga", 0.3339, 0.5007, 0.054], ["Ga", 0.5004, 0.833, 0.0542], ["Ga", 0.5009, 0.3335, 0.0549], ["Ga", 0.6671, 0.6668, 0.0554], ["Ga", 0.8315, 0.9984, 0.0541], ["Ga", 0.6663, 0.1663, 0.0557], ["Ga", 0.8331, 0.4991, 0.0549], ["Ga", 0.0012, 0.8334, 0.0559], ["Ga", 0.999, 0.3332, 0.0554], ["N", 0.0, 0.5, 0.0686], ["N", 0.1667, 0.8333, 0.0686], ["N", 0.0, 0.0, 0.0686], ["N", 0.1667, 0.3333, 0.0686], ["N", 0.3333, 0.6667, 0.0686], ["N", 0.3333, 0.1667, 0.0686], ["N", 0.5, 0.5, 0.0686], ["N", 0.6667, 0.8333, 0.0686], ["N", 0.5, 0.0, 0.0686], ["N", 0.6667, 0.3333, 0.0686], ["N", 0.8333, 0.6667, 0.0686], ["N", 0.8333, 0.1667, 0.0686], ["Ga", 0.0, 0.5, 0.11], ["Ga", 0.1667, 0.8333, 0.11], ["Ga", 0.0, 0.0, 0.11], ["Ga", 0.1667, 0.3333, 0.11], ["Ga", 0.3333, 0.6667, 0.11], ["Ga", 0.3333, 0.1667, 0.11], ["Ga", 0.5, 0.5, 0.11], ["Ga", 0.6667, 0.8333, 0.11], ["Ga", 0.5, 0.0, 0.11], ["Ga", 0.6667, 0.3333, 0.11], ["Ga", 0.8333, 0.6667, 0.11], ["Ga", 0.8333, 0.1667, 0.11], ["N", 0.1667, 0.6667, 0.1236], ["N", 0.3333, 1.0, 0.1236], ["N", 0.1667, 0.1667, 0.1236], ["N", 0.3333, 0.5, 0.1236], ["N", 0.5, 0.8333, 0.1236], ["N", 0.5, 0.3333, 0.1236], ["N", 0.6667, 0.6667, 0.1236], ["N", 0.8333, 1.0, 0.1236], ["N", 0.6667, 0.1667, 0.1236], ["N", 0.8333, 0.5, 0.1236], ["N", 0.0, 0.8333, 0.1236], ["N", 1.0, 0.3333, 0.1236], ["Ga", 0.1667, 0.6667, 0.165], ["Ga", 0.3333, 1.0, 0.165], ["Ga", 0.1667, 0.1667, 0.165], ["Ga", 0.3333, 0.5, 0.165], ["Ga", 0.5, 0.8333, 0.165], ["Ga", 0.5, 0.3333, 0.165], ["Ga", 0.6667, 0.6667, 0.165], ["Ga", 0.8333, 1.0, 0.165], ["Ga", 0.6667, 0.1667, 0.165], ["Ga", 0.8333, 0.5, 0.165], ["Ga", 0.0, 0.8333, 0.165], ["Ga", 1.0, 0.3333, 0.165], ["N", 0.0, 0.5, 0.1786], ["N", 0.1667, 0.8333, 0.1786], ["N", 0.0, 0.0, 0.1786], ["N", 0.1667, 0.3333, 0.1786], ["N", 0.3333, 0.6667, 0.1786], ["N", 0.3333, 0.1667, 0.1786], ["N", 0.5, 0.5, 0.1786], ["N", 0.6667, 0.8333, 0.1786], ["N", 0.5, 0.0, 0.1786], ["N", 0.6667, 0.3333, 0.1786], ["N", 0.8333, 0.6667, 0.1786], ["N", 0.8333, 0.1667, 0.1786], ["Ga", 0.0, 0.5, 0.2201], ["Ga", 0.1667, 0.8333, 0.2201], ["Ga", 0.0, 0.0, 0.2201], ["Ga", 0.1667, 0.3333, 0.2201], ["Ga", 0.3333, 0.6667, 0.2201], ["Ga", 0.3333, 0.1667, 0.2201], ["Ga", 0.5, 0.5, 0.2201], ["Ga", 0.6667, 0.8333, 0.2201], ["Ga", 0.5, 0.0, 0.2201], ["Ga", 0.6667, 0.3333, 0.2201], ["Ga", 0.8333, 0.6667, 0.2201], ["Ga", 0.8333, 0.1667, 0.2201], ["N", 0.1667, 0.6667, 0.2336], ["N", 0.3333, 1.0, 0.2336], ["N", 0.1667, 0.1667, 0.2336], ["N", 0.3333, 0.5, 0.2336], ["N", 0.5, 0.8333, 0.2336], ["N", 0.5, 0.3333, 0.2336], ["N", 0.6667, 0.6667, 0.2336], ["N", 0.8333, 1.0, 0.2336], ["N", 0.6667, 0.1667, 0.2336], ["N", 0.8333, 0.5, 0.2336], ["N", 0.0, 0.8333, 0.2336], ["N", 1.0, 0.3333, 0.2336], ["H", 0.3333, 1.0, 0.2552], ["H", 0.1667, 0.1667, 0.2552], ["H", 0.3333, 0.5, 0.2552], ["H", 0.5, 0.8333, 0.2552], ["H", 0.6667, 0.6667, 0.2552], ["H", 0.6667, 0.1667, 0.2552], ["H", 0.8333, 0.5, 0.2552], ["H", 0.0, 0.8333, 0.2552], ["H", 1.0, 0.3333, 0.2552], ["O", 0.8474, 0.1067, 0.7872], ["O", 0.2692, 0.1496, 0.776], ["O", 0.12, 0.4802, 0.6653], ["O", 0.0792, 0.2619, 0.9646], ["O", 0.3296, 0.2225, 0.6323], ["Ga", 0.4262, 0.8565, 0.8717], ["O", 0.975, 0.8306, 0.9238], ["O", 0.9268, 0.2507, 0.9109], ["O", 0.1496, 0.9093, 0.7963], ["O", 0.7921, 0.1328, 0.6343], ["O", 0.9545, 0.9601, 0.6319], ["Ga", 0.5442, 0.6675, 0.6601], ["Ga", 0.9995, 0.1219, 0.7178], ["O", 0.6388, 0.2768, 0.9606], ["O", 0.203, 0.3052, 0.8145], ["Ga", 0.2356, 0.6963, 0.8049], ["O", 0.685, 0.8627, 0.7772], ["B", 0.2597, 0.0521, 0.7964], ["Ga", 0.3748, 0.3271, 0.7903], ["Ga", 0.714, 0.9067, 0.7126], ["O", 0.6764, 0.1568, 0.9196], ["O", 0.0427, 0.582, 0.802], ["O", 0.3041, 0.7482, 0.7272], ["O", 0.5923, 0.5878, 0.6918], ["O", 0.913, 0.7381, 0.7967], ["Ga", 0.9916, 0.3538, 0.9436], ["Ga", 0.365, 0.879, 0.9414], ["B", 0.0338, 0.8115, 0.8111], ["Ga", 0.7183, 0.2212, 0.6581], ["Ga", 0.1313, 0.2991, 0.8967], ["O", 0.8379, 0.0178, 0.7419], ["O", 0.8089, 0.5962, 0.6955], ["B", 0.5543, 0.523, 0.834], ["B", 0.2561, 0.4428, 0.8071], ["O", 0.6057, 0.7347, 0.9621], ["O", 0.0507, 0.7768, 0.8387], ["O", 0.7836, 0.784, 0.7134], ["O", 0.3317, 0.8224, 0.8356], ["O", 0.043, 0.3023, 0.7234], ["O", 0.015, 0.8599, 0.6686], ["Ga", 0.0111, 0.4511, 0.8287], ["B", 0.7341, 0.6596, 0.7009], ["O", 0.6674, 0.8198, 0.6348], ["O", 0.2424, 0.1187, 0.8764], ["O", 0.4602, 0.0487, 0.8662], ["O", 0.7274, 0.6674, 0.928], ["O", 0.8581, 0.0399, 0.6875], ["O", 0.8886, 0.3635, 0.6741], ["Ga", 0.4857, 0.4741, 0.8909], ["O", 0.5726, 0.8183, 0.6846], ["B", 0.9766, 0.8185, 0.8945], ["O", 0.3358, 0.3579, 0.7188], ["B", 0.9891, 0.4366, 0.6535], ["B", 0.3286, 0.8977, 0.645], ["Ga", 0.1791, 0.9933, 0.9437], ["O", 0.5496, 0.4897, 0.9612], ["O", 0.0663, 0.1652, 0.8666], ["B", 0.6444, 0.4633, 0.762], ["O", 0.3331, 0.1757, 0.962], ["O", 0.1315, 0.1673, 0.9234], ["B", 0.0986, 0.0661, 0.8754], ["O", 0.4016, 0.0453, 0.7913], ["Ga", 0.0305, 0.4287, 0.7038], ["Ga", 0.8145, 0.9891, 0.6507], ["Ga", 0.5023, 0.3134, 0.9467], ["O", 0.208, 0.8639, 0.963], ["O", 0.0046, 0.4974, 0.962], ["Ga", 0.9417, 0.6205, 0.7745], ["B", 0.7868, 0.1771, 0.9024], ["B", 0.8222, 0.1416, 0.8134], ["O", 0.8881, 0.7078, 0.9657], ["O", 0.2153, 0.5243, 0.8214], ["O", 0.279, 0.6222, 0.6296], ["O", 0.6007, 0.6208, 0.8136], ["O", 0.769, 0.1357, 0.8752], ["B", 0.6072, 0.1066, 0.7169], ["B", 0.1519, 0.718, 0.7289], ["Ga", 0.3877, 0.0123, 0.8297], ["B", 0.2587, 0.56, 0.6547], ["O", 0.1066, 0.0421, 0.7209], ["O", 0.7728, 0.4829, 0.7631], ["B", 0.0867, 0.1578, 0.9501], ["O", 0.6022, 0.8944, 0.8687], ["O", 0.5746, 0.9685, 0.7245], ["Ga", 0.512, 0.3499, 0.6496], ["B", 0.8573, 0.7288, 0.9398], ["O", 0.357, 0.776, 0.9066], ["B", 0.9501, 0.8357, 0.6439], ["O", 0.2064, 0.8556, 0.6306], ["O", 0.3134, 0.996, 0.919], ["O", 0.3253, 0.0437, 0.7286], ["O", 0.619, 0.1253, 0.6879], ["Ga", 0.9916, 0.7236, 0.6924], ["Ga", 0.5686, 0.6765, 0.7797], ["B", 0.2287, 0.2474, 0.6462], ["Ga", 0.3327, 0.6135, 0.9259], ["O", 0.6103, 0.1932, 0.7367], ["Ga", 0.4, 0.1304, 0.8923], ["O", 0.4846, 0.5836, 0.9212], ["O", 0.1008, 0.6693, 0.7551], ["O", 0.6084, 0.5637, 0.7531], ["O", 0.8757, 0.7088, 0.6316], ["B", 0.3715, 0.722, 0.7497], ["O", 0.0714, 0.6125, 0.7059], ["O", 0.4643, 0.6763, 0.7423], ["O", 0.0505, 0.0313, 0.9635], ["O", 0.0017, 0.9316, 0.8789], ["O", 0.4621, 0.3033, 0.6855], ["O", 0.1449, 0.2806, 0.6315], ["O", 0.305, 0.3898, 0.8765], ["O", 0.799, 0.186, 0.9626], ["Ga", 0.4486, 0.1476, 0.7563], ["B", 0.187, 0.9835, 0.7239], ["Ga", 0.2736, 0.2597, 0.8463], ["O", 0.3375, 0.7067, 0.9589], ["O", 0.9525, 0.4574, 0.6285], ["O", 0.641, 0.3057, 0.6349], ["O", 0.8961, 0.2736, 0.8232], ["O", 0.5976, 0.5556, 0.8615], ["O", 0.1238, 0.8334, 0.7196], ["O", 0.3135, 0.8566, 0.6728], ["B", 0.0005, 0.6707, 0.8585], ["O", 0.1687, 0.451, 0.9198], ["B", 0.6017, 0.6322, 0.9438], ["O", 0.2271, 0.2495, 0.6752], ["Ga", 0.4391, 0.8608, 0.6966], ["O", 0.3545, 0.4872, 0.7855], ["Ga", 0.4751, 0.5328, 0.7236], ["B", 0.6676, 0.1592, 0.9501], ["O", 0.9576, 0.6976, 0.8842], ["O", 0.3586, 0.5681, 0.6718], ["B", 0.787, 0.9907, 0.77], ["O", 0.4899, 0.3125, 0.9073], ["O", 0.2822, 0.104, 0.8259], ["O", 0.461, 0.978, 0.6334], ["O", 0.5356, 0.0193, 0.9602], ["B", 0.3419, 0.2996, 0.6936], ["O", 0.5306, 0.515, 0.6343], ["O", 0.5271, 0.3378, 0.7697], ["O", 0.4584, 0.379, 0.8279], ["O", 0.0013, 0.5483, 0.8586], ["O", 0.3648, 0.7439, 0.7774], ["B", 0.6953, 0.0221, 0.858], ["O", 0.7157, 0.0378, 0.8293]]}, "structure_after_r2scan": {"lattice_angstrom": [[9.567, 5.524, 0.0], [-9.567, 5.524, 0.0], [0.0, 0.0, 47.211]], "sites_fractional": [["Ga", 0.0013, 0.5015, 0.5909], ["Ga", 0.1747, 0.8381, 0.5941], ["Ga", 0.9972, 0.9966, 0.5925], ["Ga", 0.1657, 0.3282, 0.5938], ["Ga", 0.3304, 0.6635, 0.5936], ["Ga", 0.3326, 0.1712, 0.5937], ["Ga", 0.5049, 0.5057, 0.5954], ["Ga", 0.6652, 0.8313, 0.5951], ["Ga", 0.4966, 0.9999, 0.5953], ["Ga", 0.6692, 0.3341, 0.5945], ["Ga", 0.839, 0.6722, 0.5946], ["Ga", 0.8314, 0.1664, 0.5944], ["N", 0.1682, 0.6682, 0.5798], ["N", 0.3369, 0.0083, 0.58], ["N", 0.164, 0.1623, 0.5798], ["N", 0.3342, 0.4967, 0.5811], ["N", 0.499, 0.8326, 0.5815], ["N", 0.5033, 0.3375, 0.5816], ["N", 0.67, 0.6692, 0.5809], ["N", 0.8305, 0.9998, 0.5809], ["N", 0.6657, 0.1666, 0.5813], ["N", 0.8315, 0.5019, 0.5805], ["N", 0.0067, 0.8354, 0.58], ["N", 1.0, 0.3303, 0.5805], ["Ga", 0.1675, 0.6677, 0.5389], ["Ga", 0.3339, 0.0013, 0.5393], ["Ga", 0.1665, 0.1658, 0.5389], ["Ga", 0.3338, 0.4994, 0.5396], ["Ga", 0.5003, 0.8337, 0.5399], ["Ga", 0.5007, 0.3343, 0.5398], ["Ga", 0.6672, 0.6671, 0.5397], ["Ga", 0.8324, 0.9998, 0.5394], ["Ga", 0.6661, 0.1664, 0.5397], ["Ga", 0.8321, 0.5005, 0.5393], ["Ga", 0.0013, 0.8334, 0.5392], ["Ga", 1.0, 0.332, 0.5392], ["N", 0.0, 0.5, 0.5257], ["N", 0.1667, 0.8333, 0.5257], ["N", 0.0, 0.0, 0.5257], ["N", 0.1667, 0.3333, 0.5257], ["N", 0.3333, 0.6667, 0.5257], ["N", 0.3333, 0.1667, 0.5257], ["N", 0.5, 0.5, 0.5257], ["N", 0.6667, 0.8333, 0.5257], ["N", 0.5, 0.0, 0.5257], ["N", 0.6667, 0.3333, 0.5257], ["N", 0.8333, 0.6667, 0.5257], ["N", 0.8333, 0.1667, 0.5257], ["Ga", 0.0, 0.5, 0.4843], ["Ga", 0.1667, 0.8333, 0.4843], ["Ga", 0.0, 0.0, 0.4843], ["Ga", 0.1667, 0.3333, 0.4843], ["Ga", 0.3333, 0.6667, 0.4843], ["Ga", 0.3333, 0.1667, 0.4843], ["Ga", 0.5, 0.5, 0.4843], ["Ga", 0.6667, 0.8333, 0.4843], ["Ga", 0.5, 0.0, 0.4843], ["Ga", 0.6667, 0.3333, 0.4843], ["Ga", 0.8333, 0.6667, 0.4843], ["Ga", 0.8333, 0.1667, 0.4843], ["N", 0.1667, 0.6667, 0.4707], ["N", 0.3333, 1.0, 0.4707], ["N", 0.1667, 0.1667, 0.4707], ["N", 0.3333, 0.5, 0.4707], ["N", 0.5, 0.8333, 0.4707], ["N", 0.5, 0.3333, 0.4707], ["N", 0.6667, 0.6667, 0.4707], ["N", 0.8333, 1.0, 0.4707], ["N", 0.6667, 0.1667, 0.4707], ["N", 0.8333, 0.5, 0.4707], ["N", 0.0, 0.8333, 0.4707], ["N", 1.0, 0.3333, 0.4707], ["Ga", 0.1667, 0.6667, 0.4293], ["Ga", 0.3333, 1.0, 0.4293], ["Ga", 0.1667, 0.1667, 0.4293], ["Ga", 0.3333, 0.5, 0.4293], ["Ga", 0.5, 0.8333, 0.4293], ["Ga", 0.5, 0.3333, 0.4293], ["Ga", 0.6667, 0.6667, 0.4293], ["Ga", 0.8333, 1.0, 0.4293], ["Ga", 0.6667, 0.1667, 0.4293], ["Ga", 0.8333, 0.5, 0.4293], ["Ga", 0.0, 0.8333, 0.4293], ["Ga", 1.0, 0.3333, 0.4293], ["N", 0.0, 0.5, 0.4157], ["N", 0.1667, 0.8333, 0.4157], ["N", 0.0, 0.0, 0.4157], ["N", 0.1667, 0.3333, 0.4157], ["N", 0.3333, 0.6667, 0.4157], ["N", 0.3333, 0.1667, 0.4157], ["N", 0.5, 0.5, 0.4157], ["N", 0.6667, 0.8333, 0.4157], ["N", 0.5, 0.0, 0.4157], ["N", 0.6667, 0.3333, 0.4157], ["N", 0.8333, 0.6667, 0.4157], ["N", 0.8333, 0.1667, 0.4157], ["Ga", 0.0, 0.5, 0.3743], ["Ga", 0.1667, 0.8333, 0.3743], ["Ga", 0.0, 0.0, 0.3743], ["Ga", 0.1667, 0.3333, 0.3743], ["Ga", 0.3333, 0.6667, 0.3743], ["Ga", 0.3333, 0.1667, 0.3743], ["Ga", 0.5, 0.5, 0.3743], ["Ga", 0.6667, 0.8333, 0.3743], ["Ga", 0.5, 0.0, 0.3743], ["Ga", 0.6667, 0.3333, 0.3743], ["Ga", 0.8333, 0.6667, 0.3743], ["Ga", 0.8333, 0.1667, 0.3743], ["N", 0.1667, 0.6667, 0.3607], ["N", 0.3333, 1.0, 0.3607], ["N", 0.1667, 0.1667, 0.3607], ["N", 0.3333, 0.5, 0.3607], ["N", 0.5, 0.8333, 0.3607], ["N", 0.5, 0.3333, 0.3607], ["N", 0.6667, 0.6667, 0.3607], ["N", 0.8333, 1.0, 0.3607], ["N", 0.6667, 0.1667, 0.3607], ["N", 0.8333, 0.5, 0.3607], ["N", 0.0, 0.8333, 0.3607], ["N", 1.0, 0.3333, 0.3607], ["H", 0.3333, 1.0, 0.3391], ["H", 0.1667, 0.1667, 0.3391], ["H", 0.3333, 0.5, 0.3391], ["H", 0.5, 0.8333, 0.3391], ["H", 0.6667, 0.6667, 0.3391], ["H", 0.6667, 0.1667, 0.3391], ["H", 0.8333, 0.5, 0.3391], ["H", 0.0, 0.8333, 0.3391], ["H", 1.0, 0.3333, 0.3391], ["Ga", 0.9988, 0.5007, 0.9997], ["Ga", 0.1684, 0.8343, 0.9998], ["Ga", 0.0015, 0.9987, 0.0021], ["Ga", 0.1579, 0.3279, 0.0022], ["Ga", 0.3328, 0.6716, 0.9969], ["Ga", 0.3355, 0.1685, 0.002], ["Ga", 0.5046, 0.5015, 0.9998], ["Ga", 0.6575, 0.8182, 0.997], ["Ga", 0.5043, 0.0026, 0.0002], ["Ga", 0.6679, 0.3291, 0.0002], ["Ga", 0.8344, 0.6674, 0.0013], ["Ga", 0.8288, 0.1661, 0.0002], ["N", 0.1673, 0.6676, 0.0131], ["N", 0.3369, 0.0016, 0.0138], ["N", 0.168, 0.1677, 0.0151], ["N", 0.3314, 0.5002, 0.0104], ["N", 0.4999, 0.8326, 0.0125], ["N", 0.5031, 0.3347, 0.0138], ["N", 0.6674, 0.6644, 0.0147], ["N", 0.828, 0.994, 0.0109], ["N", 0.6654, 0.1655, 0.0152], ["N", 0.831, 0.4982, 0.0133], ["N", 0.0043, 0.8352, 0.0146], ["N", 0.9951, 0.3319, 0.0148], ["Ga", 0.167, 0.6669, 0.0544], ["Ga", 0.3341, 0.9998, 0.055], ["Ga", 0.1672, 0.1669, 0.0559], ["Ga", 0.3335, 0.5011, 0.054], ["Ga", 0.5001, 0.8332, 0.0541], ["Ga", 0.5011, 0.3339, 0.055], ["Ga", 0.6671, 0.667, 0.0552], ["Ga", 0.8313, 0.9985, 0.0539], ["Ga", 0.6661, 0.1665, 0.0556], ["Ga", 0.8329, 0.4995, 0.0547], ["Ga", 0.0012, 0.8334, 0.0554], ["Ga", 0.9986, 0.3334, 0.0554], ["N", 0.0, 0.5, 0.0686], ["N", 0.1667, 0.8333, 0.0686], ["N", 0.0, 0.0, 0.0686], ["N", 0.1667, 0.3333, 0.0686], ["N", 0.3333, 0.6667, 0.0686], ["N", 0.3333, 0.1667, 0.0686], ["N", 0.5, 0.5, 0.0686], ["N", 0.6667, 0.8333, 0.0686], ["N", 0.5, 0.0, 0.0686], ["N", 0.6667, 0.3333, 0.0686], ["N", 0.8333, 0.6667, 0.0686], ["N", 0.8333, 0.1667, 0.0686], ["Ga", 0.0, 0.5, 0.11], ["Ga", 0.1667, 0.8333, 0.11], ["Ga", 0.0, 0.0, 0.11], ["Ga", 0.1667, 0.3333, 0.11], ["Ga", 0.3333, 0.6667, 0.11], ["Ga", 0.3333, 0.1667, 0.11], ["Ga", 0.5, 0.5, 0.11], ["Ga", 0.6667, 0.8333, 0.11], ["Ga", 0.5, 0.0, 0.11], ["Ga", 0.6667, 0.3333, 0.11], ["Ga", 0.8333, 0.6667, 0.11], ["Ga", 0.8333, 0.1667, 0.11], ["N", 0.1667, 0.6667, 0.1236], ["N", 0.3333, 1.0, 0.1236], ["N", 0.1667, 0.1667, 0.1236], ["N", 0.3333, 0.5, 0.1236], ["N", 0.5, 0.8333, 0.1236], ["N", 0.5, 0.3333, 0.1236], ["N", 0.6667, 0.6667, 0.1236], ["N", 0.8333, 1.0, 0.1236], ["N", 0.6667, 0.1667, 0.1236], ["N", 0.8333, 0.5, 0.1236], ["N", 0.0, 0.8333, 0.1236], ["N", 1.0, 0.3333, 0.1236], ["Ga", 0.1667, 0.6667, 0.165], ["Ga", 0.3333, 1.0, 0.165], ["Ga", 0.1667, 0.1667, 0.165], ["Ga", 0.3333, 0.5, 0.165], ["Ga", 0.5, 0.8333, 0.165], ["Ga", 0.5, 0.3333, 0.165], ["Ga", 0.6667, 0.6667, 0.165], ["Ga", 0.8333, 1.0, 0.165], ["Ga", 0.6667, 0.1667, 0.165], ["Ga", 0.8333, 0.5, 0.165], ["Ga", 0.0, 0.8333, 0.165], ["Ga", 1.0, 0.3333, 0.165], ["N", 0.0, 0.5, 0.1786], ["N", 0.1667, 0.8333, 0.1786], ["N", 0.0, 0.0, 0.1786], ["N", 0.1667, 0.3333, 0.1786], ["N", 0.3333, 0.6667, 0.1786], ["N", 0.3333, 0.1667, 0.1786], ["N", 0.5, 0.5, 0.1786], ["N", 0.6667, 0.8333, 0.1786], ["N", 0.5, 0.0, 0.1786], ["N", 0.6667, 0.3333, 0.1786], ["N", 0.8333, 0.6667, 0.1786], ["N", 0.8333, 0.1667, 0.1786], ["Ga", 0.0, 0.5, 0.2201], ["Ga", 0.1667, 0.8333, 0.2201], ["Ga", 0.0, 0.0, 0.2201], ["Ga", 0.1667, 0.3333, 0.2201], ["Ga", 0.3333, 0.6667, 0.2201], ["Ga", 0.3333, 0.1667, 0.2201], ["Ga", 0.5, 0.5, 0.2201], ["Ga", 0.6667, 0.8333, 0.2201], ["Ga", 0.5, 0.0, 0.2201], ["Ga", 0.6667, 0.3333, 0.2201], ["Ga", 0.8333, 0.6667, 0.2201], ["Ga", 0.8333, 0.1667, 0.2201], ["N", 0.1667, 0.6667, 0.2336], ["N", 0.3333, 1.0, 0.2336], ["N", 0.1667, 0.1667, 0.2336], ["N", 0.3333, 0.5, 0.2336], ["N", 0.5, 0.8333, 0.2336], ["N", 0.5, 0.3333, 0.2336], ["N", 0.6667, 0.6667, 0.2336], ["N", 0.8333, 1.0, 0.2336], ["N", 0.6667, 0.1667, 0.2336], ["N", 0.8333, 0.5, 0.2336], ["N", 0.0, 0.8333, 0.2336], ["N", 1.0, 0.3333, 0.2336], ["H", 0.3333, 1.0, 0.2552], ["H", 0.1667, 0.1667, 0.2552], ["H", 0.3333, 0.5, 0.2552], ["H", 0.5, 0.8333, 0.2552], ["H", 0.6667, 0.6667, 0.2552], ["H", 0.6667, 0.1667, 0.2552], ["H", 0.8333, 0.5, 0.2552], ["H", 0.0, 0.8333, 0.2552], ["H", 1.0, 0.3333, 0.2552], ["O", 0.8692, 0.1348, 0.7874], ["O", 0.2322, 0.1468, 0.7778], ["O", 0.1397, 0.4924, 0.663], ["O", 0.0762, 0.2646, 0.9649], ["O", 0.3366, 0.226, 0.6328], ["Ga", 0.4151, 0.8609, 0.8696], ["O", 0.9523, 0.8266, 0.9222], ["O", 0.9204, 0.2446, 0.9109], ["O", 0.1205, 0.9086, 0.7949], ["O", 0.8007, 0.1399, 0.6341], ["O", 0.9582, 0.9641, 0.6316], ["Ga", 0.555, 0.6777, 0.6612], ["Ga", 0.0226, 0.1394, 0.7165], ["O", 0.6373, 0.2798, 0.9606], ["O", 0.154, 0.2894, 0.82], ["Ga", 0.2275, 0.6909, 0.8054], ["O", 0.7169, 0.8914, 0.7768], ["B", 0.2053, 0.0518, 0.7981], ["Ga", 0.356, 0.3287, 0.7855], ["Ga", 0.7314, 0.929, 0.7133], ["O", 0.6719, 0.1582, 0.9194], ["O", 0.0348, 0.6051, 0.8003], ["O", 0.3159, 0.7536, 0.7277], ["O", 0.61, 0.6046, 0.6933], ["O", 0.8884, 0.7373, 0.7854], ["Ga", 0.985, 0.3537, 0.9431], ["Ga", 0.364, 0.8852, 0.9403], ["B", 0.9912, 0.8034, 0.8053], ["Ga", 0.7356, 0.2357, 0.6578], ["Ga", 0.1229, 0.2957, 0.8967], ["O", 0.8625, 0.05, 0.7414], ["O", 0.8288, 0.6199, 0.7018], ["B", 0.5347, 0.5203, 0.831], ["B", 0.2078, 0.4172, 0.8077], ["O", 0.5927, 0.7334, 0.9623], ["O", 0.9747, 0.7666, 0.8333], ["O", 0.784, 0.797, 0.7193], ["O", 0.304, 0.8204, 0.8358], ["O", 0.0646, 0.3196, 0.721], ["O", 0.0188, 0.8683, 0.6688], ["Ga", 0.9804, 0.4594, 0.8257], ["B", 0.747, 0.6779, 0.7053], ["O", 0.6752, 0.825, 0.6348], ["O", 0.2674, 0.1545, 0.8761], ["O", 0.4536, 0.0511, 0.8635], ["O", 0.7088, 0.6627, 0.9275], ["O", 0.8753, 0.0491, 0.6871], ["O", 0.9082, 0.3767, 0.6732], ["Ga", 0.4733, 0.4768, 0.8899], ["O", 0.5913, 0.836, 0.6842], ["B", 0.9663, 0.8166, 0.8935], ["O", 0.3464, 0.3687, 0.7194], ["B", 0.0075, 0.4501, 0.6524], ["B", 0.3401, 0.9066, 0.6458], ["Ga", 0.1971, 0.0185, 0.9431], ["O", 0.5392, 0.491, 0.9612], ["O", 0.0532, 0.1426, 0.8716], ["B", 0.6383, 0.4526, 0.7621], ["O", 0.3389, 0.1862, 0.9626], ["O", 0.147, 0.1787, 0.925], ["B", 0.1216, 0.0719, 0.8772], ["O", 0.4277, 0.0518, 0.7919], ["Ga", 0.0507, 0.4478, 0.7028], ["Ga", 0.8189, 0.9945, 0.651], ["Ga", 0.5058, 0.3219, 0.9458], ["O", 0.2075, 0.8747, 0.9616], ["O", 0.9955, 0.4959, 0.9618], ["Ga", 0.9356, 0.6145, 0.7689], ["B", 0.78, 0.1676, 0.9026], ["B", 0.8308, 0.1507, 0.8144], ["O", 0.8742, 0.7098, 0.9647], ["O", 0.1791, 0.5137, 0.8211], ["O", 0.3323, 0.6453, 0.6318], ["O", 0.5855, 0.6162, 0.8102], ["O", 0.7575, 0.1109, 0.8768], ["B", 0.6253, 0.1208, 0.7167], ["B", 0.1633, 0.7193, 0.727], ["Ga", 0.3693, 0.0126, 0.8271], ["B", 0.2818, 0.5742, 0.6561], ["O", 0.1205, 0.0492, 0.72], ["O", 0.7617, 0.4624, 0.7658], ["B", 0.09, 0.1634, 0.9508], ["O", 0.5826, 0.8799, 0.8633], ["O", 0.5885, 0.9815, 0.7246], ["Ga", 0.519, 0.3546, 0.65], ["B", 0.8404, 0.7272, 0.9386], ["O", 0.3529, 0.7822, 0.9057], ["B", 0.9533, 0.8408, 0.644], ["O", 0.2149, 0.8512, 0.6315], ["O", 0.3301, 0.0168, 0.9189], ["O", 0.3378, 0.0563, 0.7325], ["O", 0.6416, 0.1409, 0.688], ["Ga", 0.0083, 0.7409, 0.6932], ["Ga", 0.6396, 0.7087, 0.7774], ["B", 0.2375, 0.2539, 0.6467], ["Ga", 0.3203, 0.6161, 0.9249], ["O", 0.6288, 0.2079, 0.7364], ["Ga", 0.4162, 0.1454, 0.8908], ["O", 0.4695, 0.5821, 0.9211], ["O", 0.0877, 0.6388, 0.7496], ["O", 0.619, 0.5636, 0.7526], ["O", 0.8801, 0.7126, 0.6321], ["B", 0.378, 0.7248, 0.7515], ["O", 0.0989, 0.634, 0.7006], ["O", 0.4752, 0.6832, 0.7453], ["O", 0.0532, 0.0357, 0.9634], ["O", 0.0675, 0.9345, 0.8808], ["O", 0.4738, 0.315, 0.6861], ["O", 0.1534, 0.2861, 0.6317], ["O", 0.2916, 0.3994, 0.8758], ["O", 0.7959, 0.1872, 0.9624], ["Ga", 0.474, 0.1449, 0.7589], ["B", 0.2023, 0.9935, 0.7257], ["Ga", 0.2654, 0.2684, 0.8452], ["O", 0.3286, 0.7096, 0.9583], ["O", 0.9671, 0.4732, 0.6281], ["O", 0.6514, 0.315, 0.635], ["O", 0.8647, 0.278, 0.8248], ["O", 0.5756, 0.5506, 0.8586], ["O", 0.1389, 0.8421, 0.7215], ["O", 0.331, 0.875, 0.674], ["B", 0.9402, 0.6665, 0.854], ["O", 0.1575, 0.4507, 0.9196], ["B", 0.5869, 0.6303, 0.9437], ["O", 0.2383, 0.2602, 0.6757], ["Ga", 0.4515, 0.8666, 0.6976], ["O", 0.292, 0.4527, 0.7844], ["Ga", 0.4834, 0.5452, 0.7241], ["B", 0.6644, 0.161, 0.95], ["O", 0.8999, 0.6936, 0.8802], ["O", 0.3722, 0.5816, 0.6761], ["B", 0.8165, 0.0222, 0.7695], ["O", 0.4978, 0.3272, 0.9067], ["O", 0.2553, 0.095, 0.8259], ["O", 0.4699, 0.9907, 0.6335], ["O", 0.5342, 0.0217, 0.9601], ["B", 0.3537, 0.311, 0.6943], ["O", 0.5341, 0.5191, 0.6351], ["O", 0.5114, 0.332, 0.768], ["O", 0.4341, 0.379, 0.8241], ["O", 0.947, 0.5479, 0.854], ["O", 0.3554, 0.7468, 0.7781], ["B", 0.6945, 0.0072, 0.8567], ["O", 0.7472, 0.0317, 0.8299]]}, "definitions": "The barrier for holes is the channel's valence edge less the insulator's, and that for electrons is the insulator's conduction edge less the channel's. By our own rule, the glass's valence edge passes over one filled level for every 20 anions, which in oxides usually puts it 0.2 to 0.7 eV under the highest, and with nitrogen can put it further. Its conduction edge passes over up to as many empty levels that are spread over fewer than ten atoms.", "run_times": ["r²SCAN and HSE06 on the channel's crystal (4 atoms): 11 s on 16 vCPUs (Intel Xeon).", "melt, quench and vibrations of the glass with PET-MAD, 6 runs (125 atoms): 2,624 to 2,868 s each on 4 vCPUs (AMD EPYC).", "r²SCAN relaxation of the glass in the DFT code, 6 runs (125 atoms): 252 to 735 s each on 16 vCPUs (AMD EPYC).", "levels of the glass in the DFT code, once with HSE06 and twice with dielectric-dependent PBE0, 6 runs (125 atoms): 274 to 539 s each on 16 vCPUs (AMD EPYC, Intel Xeon).", "melt and quench of the insulator on the channel with PET-MAD, 10 runs (312 atoms): 1,412 to 2,368 s each on 16 vCPUs (AMD EPYC).", "r²SCAN relaxation of the stack in the DFT code, 10 runs (402 atoms): 424 to 1,030 s each on 16 vCPUs (Intel Xeon)."]}